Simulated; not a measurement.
{"property": "formation energy and charge levels of a defect in a 2D semiconductor or insulator", "host": "monolayer MoSSe (Janus 2H)", "formula": "MoSSe", "defect": "Br on a site of S", "symbol": "Br_S", "series": ["Atoms on a site of S, in monolayer MoSSe, with what is put in changing", "Monolayers with Br on the site of an anion, with the host changing"], "method": "Plane-wave PAW DFT in our DFT code, on a free-standing monolayer that repeats only in its plane, with no symmetry and no vibrations. r²SCAN+rVV10 made 61 rough relaxations in a cell of 48 sites at one k-point, from different sites, remade bonds, random moves and net spins, and from the lowest neutral shapes among 120 relaxations in a learned potential. The search had no starts from the learned potential PET-MAD. In 3,051 other cases its starts gave a neutral form over 0.1 eV (4% of a typical gap) below the other first starts' in 1.0%, and such a form of another defect in 2.4%. That test covered only neutral states. r²SCAN+rVV10 relaxed the lowest few at each charge in the main cell of 108 sites at Γ, and HSE06, which has no dispersion here, relaxed the lowest few of those, and each charge's shape at the next. r²SCAN+rVV10 also tried HSE06's lowest. rev-vdW-DF2 relaxed only r²SCAN+rVV10's lowest, or failing that HSE06's. Each of these three functionals has its own lattice, which is held. Forces were brought under 0.025 eV/Å. The charges from −2 to +2 were tried. The screened hybrid is a single point on HSE06's structure. It is r²SCAN with a share of exact exchange that follows the sheet's calculated screening, from 6% at short range to 100% at long range. Spin–orbit coupling is only in the values that name it, which are single points with any moment along the normal. Each listed charge's lowest state in the main cell was tested by our DFT code's search for lower electronic states. A charged cell is corrected to a lone defect by our own form of the dielectric-slab correction (after Komsa and others, Phys. Rev. X 4, 031044), with r²SCAN+rVV10's static polarisabilities and the far atoms' potentials.", "lab_check_and_known_error": "This kind missed its lab check for levels, sites and ionisation energies, and passed it for the type of doping. The levels were measured by tunnelling in Mo and W dichalcogenides on substrates, while these sheets are free, and are themselves uncertain by 0.1 to 0.35 eV. With spin–orbit shifts added, HSE06's one-electron levels missed 21 measured depths by 0.30 eV on average (14% of the gap, against a mark of 10%), mostly by being shallower, and ordered 87% of clearly different pairs rightly. Its charge transition levels missed 12 by 0.29 eV (15%), the screened hybrid's by 0.27 (14%), and both ordered only 55% rightly. HSE06 had the measured type of doping in 24 of 26 cases, and the site, shape or spin in 10 of 14, some of them measured on thicker crystals, and two hosts' ionisation energies missed by 3% on average. Before doubtful measurements were set aside those were 25 of 29, 10 of 15 and, for three hosts, 6%. No formation energy was checked against a measurement. In r²SCAN+rVV10, and mostly in Mo and W dichalcogenides, a cell about twice as large moved formation energies and levels by 0.02 eV on average (under 1% of the mean energy or gap), though a shallow carrier's can move by 0.2. In that functional VASP repeated 49 formation energies to 0.02 eV on average (0.7% of their mean size), and 99 levels to under 0.01 eV (0.3% of the gap). In 59 cases from across this kind, a search with three times the starts found an HSE06 state that was over 0.1 eV lower (4% of a typical gap) at 10 of 195 charges, by up to 0.85 eV, though at none in a Mo or W dichalcogenide.", "definitions": "A defect counts as named while its guests stay near their sites and no other atom leaves its own by most of a bond. Other defects of the same atoms, such as swaps, weren't searched in full. Charge transition levels are thermodynamic, between the lowest shapes and spins found at each charge, and include the weakly screened energy of charging a sheet in vacuum. Of the band gaps, only the screened hybrid's and G₀W₀'s have that energy too, so a level just beyond another method's edge (a negative depth) can be inside a free sheet's gap. The screened hybrid's depths can be a few tenths of an eV too large, as its gap is mostly wider than G₀W₀'s and lacks spin–orbit coupling. A substrate or a dielectric would narrow the gap, and make donors and acceptors shallower. A carrier spreads over the cell if its mean weight on the outer half of the atoms is over 60% of that on all. A charge that is only such a carrier isn't counted, and a method that doesn't hold a charge has no value for its levels. A defect that is positive at mid-gap acts as a donor, and one that is negative as an acceptor, while a neutral one may still be a deep trap. There two charges are given where a level lies within 0.1 eV, and a neutral defect's spread carrier counts as given up. The screening length is 2π times the in-plane polarisability. One-electron levels are Kohn–Sham eigenvalues above that method's valence band, aligned by the far atoms with no charge correction. They're among the ten bands on either side of the last filled one, less those that spread over the cell. Without spin or spin–orbit coupling each holds two electrons. HSE06's solid reservoirs have r²SCAN+rVV10's cells, which are scaled to its own minimum unless they hold layers, chains or molecules. In a limit that is rich in one of the host's elements, the monolayer sets the other's, and no further compound is considered. A method in which the monolayer is unstable against its elements has no such limits. Heights count from the bent sheet, and nearest atoms are in Å from the defect's middle, with z along the normal. Moments are Hirshfeld's. A small v is a vacancy.", "notes": ["At the charge +2, r²SCAN+rVV10 didn't hold a further hole at the defect.", "At the charge -2, HSE06 didn't hold a further electron at the defect."], "host_values": {"vacuum": "Energies count from the mean of the two faces' vacuum levels. In HSE06 that of the S face, at positive z, lies 0.78 eV above the Se face's.", "lattice_constants_Å": {"HSE06": [3.215], "r²SCAN+rVV10": [3.237], "rev-vdW-DF2": [3.236]}, "bonds_in_HSE06_Å": {"Mo–S": [2.4], "Mo–Se": [2.5]}, "band_gap_eV": {"HSE06": 2.1, "screened hybrid": 2.59, "r²SCAN+rVV10": 1.67, "rev-vdW-DF2": 1.61, "r²SCAN+rVV10 with spin–orbit coupling": 1.6, "G₀W₀ from r²SCAN, on HSE06's structure": 2.33}, "valence_band_from_the_vacuum_eV": {"HSE06": -6.07, "screened hybrid": -6.33, "r²SCAN+rVV10": -5.88, "rev-vdW-DF2": -5.86, "r²SCAN+rVV10 with spin–orbit coupling": -5.82}, "static_screening_length_in_r²SCAN+rVV10_Å": 46.3, "formation_energy_eV_per_formula_unit": {"HSE06": -2.58, "r²SCAN+rVV10": -2.38, "rev-vdW-DF2": -2.23}}, "formation_energy_when_neutral_eV": {"from solid Br (Cmce) and α-S": {"HSE06": 1.59, "r²SCAN+rVV10": 1.58, "rev-vdW-DF2": 1.68}}, "charge_with_the_Fermi_level_at_mid_gap": {"HSE06": "+1", "screened hybrid": "+1", "r²SCAN+rVV10": "+1", "rev-vdW-DF2": "+1"}, "charges_stable_within_the_gap": {"HSE06": [1, 0], "screened hybrid": [1, 0, -1]}, "charge_transition_levels": [{"transition": "(+1/0)", "from_the_vacuum_eV": {"HSE06": -4.72, "screened hybrid": -4.71, "r²SCAN+rVV10": -4.75, "rev-vdW-DF2": -4.74, "r²SCAN+rVV10 with spin–orbit coupling": -4.75}, "above_the_valence_band_eV": {"HSE06": 1.35, "screened hybrid": 1.62, "r²SCAN+rVV10": 1.13, "rev-vdW-DF2": 1.12, "r²SCAN+rVV10 with spin–orbit coupling": 1.07}, "below_the_conduction_band_eV": {"HSE06": 0.76, "screened hybrid": 0.97, "r²SCAN+rVV10": 0.54, "rev-vdW-DF2": 0.49, "r²SCAN+rVV10 with spin–orbit coupling": 0.53}}, {"transition": "(0/-1)", "from_the_vacuum_eV": {"HSE06": -3.92, "screened hybrid": -3.93, "r²SCAN+rVV10": -4.01, "rev-vdW-DF2": -4.03, "r²SCAN+rVV10 with spin–orbit coupling": -4.01}, "above_the_valence_band_eV": {"HSE06": 2.15, "screened hybrid": 2.41, "r²SCAN+rVV10": 1.87, "rev-vdW-DF2": 1.84, "r²SCAN+rVV10 with spin–orbit coupling": 1.8}, "below_the_conduction_band_eV": {"HSE06": -0.04, "screened hybrid": 0.18, "r²SCAN+rVV10": -0.2, "rev-vdW-DF2": -0.22, "r²SCAN+rVV10 with spin–orbit coupling": -0.21}}], "agreement_of_the_methods": "HSE06, r²SCAN+rVV10 and rev-vdW-DF2 agree on the sign of the formation energy from the elements, and span 0.10 eV, or 6% of the largest. HSE06, screened hybrid, r²SCAN+rVV10 and rev-vdW-DF2 agree on its charge at mid-gap. From the vacuum, the 4 functionals' (+1/0) levels span 0.04 eV, or 2% of HSE06's gap. From the vacuum, the 4 functionals' (0/-1) levels span 0.11 eV, or 5% of HSE06's gap.", "states": [{"charge": 1, "method": "HSE06", "net_spin_μB": 0, "structure": "One Br lies 0.27 Å outwards from a site of S, with 3 Mo at 2.59 Å.", "Bader_charges_e": ["Br -0.37"], "one_electron_levels_in_the_gap_eV": {"HSE06": [], "r²SCAN+rVV10 with spin–orbit coupling": ["1.47 (×4): empty"]}, "charge_correction_eV": 0.76, "nearest_atoms": ["Br 0.00 0.00 1.92", "Mo 0.00 -1.90 0.17", "Mo -1.65 0.95 0.17", "Mo 1.65 0.95 0.17", "Se 0.00 0.00 -1.45", "S -1.63 -2.83 1.64", "S -1.63 2.83 1.65", "S 1.63 -2.83 1.65", "S 3.27 0.00 1.65", "S 1.63 2.83 1.64", "S -3.27 0.00 1.64"]}, {"charge": 0, "method": "HSE06", "net_spin_μB": 1, "structure": "One Br lies 0.30 Å outwards from a site of S, with 3 Mo at 2.60 and 2.66 (×2) Å.", "largest_moments_μB": ["Mo 0.53", "Mo 0.52", "Mo -0.20", "Br 0.05"], "Bader_charges_e": ["Br -0.41"], "one_electron_levels_in_the_gap_eV": {"HSE06": ["1.22: up, filled, 67% on Mo, 16% on Se, 11% on S, 6% on Br"], "r²SCAN+rVV10 with spin–orbit coupling": ["1.29: filled", "1.52: empty"]}, "nearest_atoms": ["Br 0.00 0.00 1.95", "Mo 0.00 -1.90 0.17", "Mo 1.72 0.93 0.15", "Mo -1.73 0.92 0.15", "Se 0.00 0.02 -1.44", "S -1.63 -2.83 1.64", "S 1.63 -2.83 1.64", "S -1.64 2.81 1.63", "S 1.64 2.81 1.63", "S 3.29 -0.03 1.67", "S -3.29 -0.03 1.67"]}, {"charge": -1, "method": "HSE06", "net_spin_μB": 2, "structure": "One Br lies 0.31 Å outwards from a site of S, with 3 Mo at 2.68 Å.", "largest_moments_μB": ["Mo 0.71", "Mo 0.62", "Mo 0.62", "Mo -0.15", "Mo -0.15", "Br 0.09", "Mo -0.07"], "Bader_charges_e": ["Br -0.45"], "one_electron_levels_in_the_gap_eV": {"HSE06": ["1.29: up, filled, 67% on Mo, 16% on Se, 11% on S, 7% on Br", "1.39: up, filled, 70% on Mo, 15% on Se, 11% on S", "0.14: down, filled, 70% on Mo, 15% on S, 14% on Se", "0.24: down, filled, 71% on Mo, 15% on Se, 12% on S"], "r²SCAN+rVV10 with spin–orbit coupling": ["1.39 (×2): filled"]}, "charge_correction_eV": 0.72, "nearest_atoms": ["Br 0.00 0.00 1.97", "Mo 0.12 -1.97 0.16", "Mo 1.77 0.89 0.16", "Mo -1.73 1.00 0.16", "Se 0.00 0.00 -1.42", "S 1.65 2.79 1.62", "S -1.59 -2.82 1.62", "S -1.62 2.85 1.66", "S -3.28 -0.02 1.66", "S 1.71 -2.86 1.67", "S 3.33 -0.05 1.67"], "next_states_found": [{"higher_by_eV": {"HSE06": 0.05}, "net_spin_μB": 0, "structure": "One Br lies 0.30 Å outwards from a site of S, with 3 Mo at 2.67 Å. Its moments are opposed (a broken-symmetry state), so this isn't a true gap between multiplets."}]}], "run_times": ["r²SCAN+rVV10 single point in our DFT code (48 atoms): 18 s on 4 vCPUs (AMD EPYC).", "r²SCAN+rVV10 rough relaxations of the search, up to eight in turn, in our DFT code, 16 runs (48 atoms): 32 to 2,819 s each on 4 vCPUs (AMD EPYC 9755).", "relaxations with a learned potential, and not DFT (48 atoms): 2 s on one shared H100.", "r²SCAN+rVV10 single point in our DFT code, 5 runs (108 atoms): 32 to 132 s each on 16 vCPUs (AMD EPYC, AMD EPYC 9755, Intel Xeon 6975P-C).", "r²SCAN+rVV10 relaxation in our DFT code, 9 runs (108 atoms): 69 to 541 s each on 16 vCPUs (AMD EPYC 9755, Intel Xeon 6975P-C).", "HSE06 single point in our DFT code (108 atoms): 18 s on one H200.", "HSE06 relaxation in our DFT code, 10 runs (108 atoms): 12 to 27 s each on one H100.", "HSE06 search for a lower electronic state in our DFT code, 3 runs (108 atoms): 43 to 48 s each on one H100.", "r²SCAN+rVV10 search for a lower electronic state in our DFT code, 3 runs (108 atoms): 371 to 552 s each on 16 vCPUs (AMD EPYC 9755, Intel Xeon 6975P-C).", "screened hybrid single point in our DFT code (108 atoms): 24 s on one H200.", "screened hybrid single point with a search for a lower electronic state in our DFT code, 3 runs (108 atoms): 39 to 93 s each on one H100.", "rev-vdW-DF2 single point in our DFT code (108 atoms): 30 s on 16 vCPUs (AMD EPYC).", "rev-vdW-DF2 relaxation with a search for a lower electronic state in our DFT code, 3 runs (108 atoms): 104 to 327 s each on 16 vCPUs (AMD EPYC 9755, Intel Xeon 6975P-C).", "r²SCAN+rVV10 spin–orbit single point in our DFT code (108 atoms): 14 s on one H200.", "r²SCAN+rVV10 spin–orbit single point with a search for a lower electronic state in our DFT code, 3 runs (108 atoms): 22 to 42 s each on one H100."]}